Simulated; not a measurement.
{"formula": "SiSeS", "space_group": "C2/m", "property": "electric field gradients and quadrupole couplings", "method": {"name": "r²SCAN+rVV10", "program": "dft", "known_error": "In our tests on 74 crystals, 83 quadrupole couplings of various elements lay typically 10% from the measured ones, and within 25% four times in five, though small ones can be far off."}, "notes": ["The gradients are for atoms at rest. Vzz is the tensor's principal value of largest size. A coupling is the size of eQVzz/h, for the isotope's tabulated quadrupole moment Q (Stone, IAEA, INDC(NDS)-0833, 2021).", "The remaining notes are on the crystal's structure and ground state.", "The gap in r²SCAN+rVV10 is typically 20 to 30% too narrow, by our tests."], "caution": "Some of these results are doubtful; see the notes after them.", "structure": {"cell": {"a": 11.302, "b": 5.684, "c": 5.684, "beta": 120.36}, "sites": [["Si", "4g", 0, 0.2438, 0], ["Se", "4i", 0.3733, 0, 0.6543], ["S", "4i", 0.1136, 0, 0.9043]], "relaxed_in": "r²SCAN+rVV10", "starting_structure": "a calculated one from the Open Quantum Materials Database"}, "values": {"sites": {"Si": {"Vzz_1e21_V_per_m2": 0.32, "asymmetry": 0.92}, "Se": {"Vzz_1e21_V_per_m2": -32.1, "asymmetry": 0.46}, "S": {"Vzz_1e21_V_per_m2": -12.6, "asymmetry": 0.64, "Vzz_axis": "at 90° to its shortest bond (to Si)", "isotope": "33S", "quadrupole_coupling_size_MHz": 21.2, "highest_NQR_line_MHz": 11.3}}}, "ground_state": {"method": "r²SCAN+rVV10", "program": "dft", "energy_above_hull_meV_per_atom": 15, "magnetic_order": "none"}, "notes_on_the_results": {"notes": ["By Löwdin's projections, S's p orbital along the axis of Vzz holds 1.76 electrons, and the two across it 1.39 each on average. These counts move charge from anions to cations, so they compare only between sites with like neighbours, and to about 0.03 electron. They can explain a change of tens of percent in a gradient, but no smaller one.", "Where the asymmetry is near 1, Vzz's sign and axis say little."]}, "run_times": {"this_property": ["r²SCAN+rVV10 single point with electric field gradients (6 atoms, 245 k-points): 14 s on 4 vCPUs (AMD EPYC).", "r²SCAN+rVV10 single point (6 atoms, 245 k-points): 19 s on 4 vCPUs (AMD EPYC).", "Together these used 2.2 vCPU-minutes."]}}